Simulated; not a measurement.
{"series": "Responses to fields and strains: Al0.67Sc0.33N with 1 X on cation sites and 1 Hf on cation sites, in a cell of 48 formula units, stress-free", "what_changes": "the element X", "about": "These values are gathered from the members' own records, and the series may have further members that aren't given here. A pair of members is compared in the methods that have both. The methods disagree on it if two put it in opposite orders, each by more than any stated margin, and it's otherwise too close to tell if one is within that margin. Signs are counted likewise. A percentage is null where the mean size is within the margin. Agreement between methods doesn't show that they're right.", "quantities": [{"quantity": "the wurtzite phase's static permittivity along c", "methods_and_checks": ["DFT, for one domain at 0 K, from structures that the learned potential PET-MAD proposed. Each functional has its own relaxations. Against measurements, the static permittivity of stress-free cells in r²SCAN+rVV10 had errors of −35 to +15% (9 values) in AlN and its alloys."], "members": [{"member": "Mg", "r²SCAN+rVV10": 13.39, "r²SCAN": 13.33, "PBEsol": 14.45, "LDA": 14.34, "HSE06": 13.22}, {"member": "Ca", "r²SCAN+rVV10": 13.37, "r²SCAN": 13.34, "PBEsol": 14.44, "LDA": 14.31, "HSE06": 13.2}, {"member": "Zn", "r²SCAN+rVV10": 13.59, "r²SCAN": 13.54, "PBEsol": 14.68, "LDA": 14.56, "HSE06": 13.41}], "agreement": {"margin": 0.05, "all methods": {"on_each_member's_sign": {"agree": 3, "disagree": 0}, "on_each_pair's_order": {"agree": 2, "disagree": 0, "too_close_to_tell": 1}}, "r²SCAN against r²SCAN+rVV10": {"on_each_member's_sign": {"agree": 3, "disagree": 0}, "on_each_pair's_order": {"agree": 2, "disagree": 0, "too_close_to_tell": 1}, "mean_difference": -0.0467, "mean_absolute_difference_as_percent_of_the_mean_size": 0.3, "mean_absolute_difference_in_changes_between_members_as_percent_of_their_mean_size": 13.6}, "PBEsol against r²SCAN+rVV10": {"on_each_member's_sign": {"agree": 3, "disagree": 0}, "on_each_pair's_order": {"agree": 2, "disagree": 0, "too_close_to_tell": 1}, "mean_difference": 1.07, "mean_absolute_difference_as_percent_of_the_mean_size": 8.0, "mean_absolute_difference_in_changes_between_members_as_percent_of_their_mean_size": 13.6}, "LDA against r²SCAN+rVV10": {"on_each_member's_sign": {"agree": 3, "disagree": 0}, "on_each_pair's_order": {"agree": 2, "disagree": 0, "too_close_to_tell": 1}, "mean_difference": 0.953, "mean_absolute_difference_as_percent_of_the_mean_size": 7.1, "mean_absolute_difference_in_changes_between_members_as_percent_of_their_mean_size": 13.6}, "HSE06 against r²SCAN+rVV10": {"on_each_member's_sign": {"agree": 3, "disagree": 0}, "on_each_pair's_order": {"agree": 2, "disagree": 0, "too_close_to_tell": 1}, "mean_difference": -0.173, "mean_absolute_difference_as_percent_of_the_mean_size": 1.3, "mean_absolute_difference_in_changes_between_members_as_percent_of_their_mean_size": 4.5}}}, {"quantity": "the wurtzite phase's e33, in C/m²", "methods_and_checks": ["DFT, for one domain at 0 K, from structures that the learned potential PET-MAD proposed. Each functional has its own relaxations. Against measurements, the constants e of stress-free cells in r²SCAN+rVV10 had errors of −13 to +24% (14 values) in AlN and its alloys."], "members": [{"member": "Mg", "r²SCAN+rVV10": 2.62, "r²SCAN": 2.5, "PBEsol": 2.81, "LDA": 3.0, "HSE06": 2.62}, {"member": "Ca", "r²SCAN+rVV10": 2.59, "r²SCAN": 2.47, "PBEsol": 2.77, "LDA": 2.95, "HSE06": 2.58}, {"member": "Zn", "r²SCAN+rVV10": 2.63, "r²SCAN": 2.51, "PBEsol": 2.81, "LDA": 2.99, "HSE06": 2.63}], "agreement": {"margin": 0.015, "all methods": {"on_each_member's_sign": {"agree": 3, "disagree": 0}, "on_each_pair's_order": {"agree": 2, "disagree": 0, "too_close_to_tell": 1}}, "r²SCAN against r²SCAN+rVV10": {"on_each_member's_sign": {"agree": 3, "disagree": 0}, "on_each_pair's_order": {"agree": 2, "disagree": 0, "too_close_to_tell": 1}, "mean_difference": -0.12, "mean_absolute_difference_as_percent_of_the_mean_size": 4.6, "mean_absolute_difference_in_changes_between_members_as_percent_of_their_mean_size": 0.0}, "PBEsol against r²SCAN+rVV10": {"on_each_member's_sign": {"agree": 3, "disagree": 0}, "on_each_pair's_order": {"agree": 2, "disagree": 0, "too_close_to_tell": 1}, "mean_difference": 0.183, "mean_absolute_difference_as_percent_of_the_mean_size": 7.0, "mean_absolute_difference_in_changes_between_members_as_percent_of_their_mean_size": 25.0}, "LDA against r²SCAN+rVV10": {"on_each_member's_sign": {"agree": 3, "disagree": 0}, "on_each_pair's_order": {"agree": 2, "disagree": 0, "too_close_to_tell": 1}, "mean_difference": 0.367, "mean_absolute_difference_as_percent_of_the_mean_size": 14.0, "mean_absolute_difference_in_changes_between_members_as_percent_of_their_mean_size": 50.0}, "HSE06 against r²SCAN+rVV10": {"on_each_member's_sign": {"agree": 3, "disagree": 0}, "on_each_pair's_order": {"agree": 2, "disagree": 0, "too_close_to_tell": 1}, "mean_difference": -0.00333, "mean_absolute_difference_as_percent_of_the_mean_size": 0.1, "mean_absolute_difference_in_changes_between_members_as_percent_of_their_mean_size": 25.0}}}, {"quantity": "the wurtzite phase's d33 with its plane clamped, in pm/V", "methods_and_checks": ["DFT, for one domain at 0 K, from structures that the learned potential PET-MAD proposed. Each functional has its own relaxations. Against measurements, the constants d of stress-free cells in r²SCAN+rVV10 had errors of −22 to +28% (9 values) in AlN and its alloys."], "members": [{"member": "Mg", "r²SCAN+rVV10": 13.16, "r²SCAN": 12.29, "PBEsol": 16.12, "LDA": 17.11, "HSE06": 13.24}, {"member": "Ca", "r²SCAN+rVV10": 13.03, "r²SCAN": 12.22, "PBEsol": 15.91, "LDA": 16.81, "HSE06": 13.08}, {"member": "Zn", "r²SCAN+rVV10": 13.02, "r²SCAN": 12.18, "PBEsol": 15.87, "LDA": 16.74, "HSE06": 13.13}], "agreement": {"margin": 0.05, "all methods": {"on_each_member's_sign": {"agree": 3, "disagree": 0}, "on_each_pair's_order": {"agree": 2, "disagree": 0, "too_close_to_tell": 1}}, "r²SCAN against r²SCAN+rVV10": {"on_each_member's_sign": {"agree": 3, "disagree": 0}, "on_each_pair's_order": {"agree": 2, "disagree": 0, "too_close_to_tell": 1}, "mean_difference": -0.84, "mean_absolute_difference_as_percent_of_the_mean_size": 6.4, "mean_absolute_difference_in_changes_between_members_as_percent_of_their_mean_size": 42.9}, "PBEsol against r²SCAN+rVV10": {"on_each_member's_sign": {"agree": 3, "disagree": 0}, "on_each_pair's_order": {"agree": 2, "disagree": 0, "too_close_to_tell": 1}, "mean_difference": 2.9, "mean_absolute_difference_as_percent_of_the_mean_size": 22.2, "mean_absolute_difference_in_changes_between_members_as_percent_of_their_mean_size": 78.6}, "LDA against r²SCAN+rVV10": {"on_each_member's_sign": {"agree": 3, "disagree": 0}, "on_each_pair's_order": {"agree": 2, "disagree": 0, "too_close_to_tell": 1}, "mean_difference": 3.82, "mean_absolute_difference_as_percent_of_the_mean_size": 29.2, "mean_absolute_difference_in_changes_between_members_as_percent_of_their_mean_size": 164.3}, "HSE06 against r²SCAN+rVV10": {"on_each_member's_sign": {"agree": 3, "disagree": 0}, "on_each_pair's_order": {"agree": 2, "disagree": 0, "too_close_to_tell": 1}, "mean_difference": 0.08, "mean_absolute_difference_as_percent_of_the_mean_size": 0.6, "mean_absolute_difference_in_changes_between_members_as_percent_of_their_mean_size": 42.9}}}, {"quantity": "the wurtzite phase's thickness coupling kt², in %", "methods_and_checks": ["DFT, for one domain at 0 K, from structures that the learned potential PET-MAD proposed. Each functional has its own relaxations. Against measurements, the coupling of stress-free cells in r²SCAN+rVV10 had errors of −4 to +94% (7 values) in AlN and its alloys."], "members": [{"member": "Mg", "r²SCAN+rVV10": 22.5, "r²SCAN": 20.7, "PBEsol": 26.1, "LDA": 28.8, "HSE06": 22.9}, {"member": "Ca", "r²SCAN+rVV10": 22.2, "r²SCAN": 20.4, "PBEsol": 25.6, "LDA": 28.1, "HSE06": 22.4}, {"member": "Zn", "r²SCAN+rVV10": 22.1, "r²SCAN": 20.3, "PBEsol": 25.6, "LDA": 28.0, "HSE06": 22.5}], "agreement": {"margin": 0.15, "all methods": {"on_each_member's_sign": {"agree": 3, "disagree": 0}, "on_each_pair's_order": {"agree": 2, "disagree": 0, "too_close_to_tell": 1}}, "r²SCAN against r²SCAN+rVV10": {"on_each_member's_sign": {"agree": 3, "disagree": 0}, "on_each_pair's_order": {"agree": 2, "disagree": 0, "too_close_to_tell": 1}, "mean_difference": -1.8, "mean_absolute_difference_as_percent_of_the_mean_size": 8.1, "mean_absolute_difference_in_changes_between_members_as_percent_of_their_mean_size": 0.0}, "PBEsol against r²SCAN+rVV10": {"on_each_member's_sign": {"agree": 3, "disagree": 0}, "on_each_pair's_order": {"agree": 2, "disagree": 0, "too_close_to_tell": 1}, "mean_difference": 3.5, "mean_absolute_difference_as_percent_of_the_mean_size": 15.7, "mean_absolute_difference_in_changes_between_members_as_percent_of_their_mean_size": 50.0}, "LDA against r²SCAN+rVV10": {"on_each_member's_sign": {"agree": 3, "disagree": 0}, "on_each_pair's_order": {"agree": 2, "disagree": 0, "too_close_to_tell": 1}, "mean_difference": 6.03, "mean_absolute_difference_as_percent_of_the_mean_size": 27.1, "mean_absolute_difference_in_changes_between_members_as_percent_of_their_mean_size": 100.0}, "HSE06 against r²SCAN+rVV10": {"on_each_member's_sign": {"agree": 3, "disagree": 0}, "on_each_pair's_order": {"agree": 2, "disagree": 0, "too_close_to_tell": 1}, "mean_difference": 0.333, "mean_absolute_difference_as_percent_of_the_mean_size": 1.5, "mean_absolute_difference_in_changes_between_members_as_percent_of_their_mean_size": 50.0}}}, {"quantity": "the wurtzite phase's C33, in GPa", "methods_and_checks": ["DFT, for one domain at 0 K, from structures that the learned potential PET-MAD proposed. Each functional has its own relaxations. Against measurements, the stiffness of stress-free cells in r²SCAN+rVV10 had errors of −16 to +14% (19 values) in AlN and its alloys."], "members": [{"member": "Mg", "r²SCAN+rVV10": 199.0, "r²SCAN": 203.0, "PBEsol": 174.0, "LDA": 175.0, "HSE06": 198.0}, {"member": "Ca", "r²SCAN+rVV10": 198.0, "r²SCAN": 202.0, "PBEsol": 174.0, "LDA": 176.0, "HSE06": 198.0}, {"member": "Zn", "r²SCAN+rVV10": 202.0, "r²SCAN": 206.0, "PBEsol": 177.0, "LDA": 179.0, "HSE06": 200.0}], "agreement": {"margin": 1.5, "all methods": {"on_each_member's_sign": {"agree": 3, "disagree": 0}, "on_each_pair's_order": {"agree": 2, "disagree": 0, "too_close_to_tell": 1}}, "r²SCAN against r²SCAN+rVV10": {"on_each_member's_sign": {"agree": 3, "disagree": 0}, "on_each_pair's_order": {"agree": 2, "disagree": 0, "too_close_to_tell": 1}, "mean_difference": 4.0, "mean_absolute_difference_as_percent_of_the_mean_size": 2.0, "mean_absolute_difference_in_changes_between_members_as_percent_of_their_mean_size": 0.0}, "PBEsol against r²SCAN+rVV10": {"on_each_member's_sign": {"agree": 3, "disagree": 0}, "on_each_pair's_order": {"agree": 2, "disagree": 0, "too_close_to_tell": 1}, "mean_difference": -24.7, "mean_absolute_difference_as_percent_of_the_mean_size": 12.4, "mean_absolute_difference_in_changes_between_members_as_percent_of_their_mean_size": 25.0}, "LDA against r²SCAN+rVV10": {"on_each_member's_sign": {"agree": 3, "disagree": 0}, "on_each_pair's_order": {"agree": 2, "disagree": 0, "too_close_to_tell": 1}, "mean_difference": -23.0, "mean_absolute_difference_as_percent_of_the_mean_size": 11.5, "mean_absolute_difference_in_changes_between_members_as_percent_of_their_mean_size": 50.0}, "HSE06 against r²SCAN+rVV10": {"on_each_member's_sign": {"agree": 3, "disagree": 0}, "on_each_pair's_order": {"agree": 2, "disagree": 0, "too_close_to_tell": 1}, "mean_difference": -1.0, "mean_absolute_difference_as_percent_of_the_mean_size": 0.5, "mean_absolute_difference_in_changes_between_members_as_percent_of_their_mean_size": 50.0}}}]}